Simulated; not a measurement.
{"formula": "NiSn4", "space_group": "Ccce", "property": "orbital make-up of the electronic states", "method": {"name": "r²SCAN, with Löwdin's projections of the states", "program": "our DFT code", "known_error": "In our tests on 61 crystals, our DFT code and VASP agreed within 0.05 eV on a centre and 1 point on a share nine times in ten, but another choice of orbitals often changes a share by 10 to 60% of itself, and typically moves a centre by 0.1 eV, or by 0.3 for an early metal's d and 0.7 for a metal's p."}, "notes": ["Our DFT code projects the states on free atoms' orbitals, made orthogonal by Löwdin's method, and our own script averages over energy, so counts and shares are approximate.", "A shell's centre is the mean energy of the middle 80% of its filled states, over all its element's atoms, and its marks are the means around their 10% and 90% points. Its count includes its share of the bonds, so a formally empty shell has one too.", "Energies are from the Fermi level, and states are counted down to −12 eV, or −17 for Sn 5s and Sn 5p. A shell may have gaps between its marks, so its centre is a mean and needn't be a level. Weight in a distant band can pull a mark far out, and the centre too.", "Densities of states are of both spins, and are converged to about 5%, except beside narrow peaks and in dips. Those at the Fermi level are averaged over about 0.1 eV, so beside a steep edge they take in its tail.", "The rest of the states lies in shells that aren't named, such as most elements' outer s, or in no orbital, as between the atoms. Most metals' empty p shells aren't projected on, so their neighbours' counts and shares take in part of that weight.", "These states are calculated without spin–orbit coupling, which would split Sn 5p.", "The remaining notes are on the crystal's structure and ground state.", "r²SCAN puts grey tin, the reference for Sn, about 0.1 eV per atom too far below white tin, the metal (against the real difference in Mehl et al., arXiv:2010.07168). So a metal's formation energy can be about 0.1 eV too high for each Sn atom, as our fit to measured intermetallics also finds, with a wide scatter. That changes its energy above the hull only where elemental Sn is a competing phase."], "values": {"filled_shells": {"Ni 3d": {"electrons_per_atom": 8.9, "centre_eV": -2.2, "lower_mark_eV": -3.3, "upper_mark_eV": -1.3}, "Sn 5s": {"electrons_per_atom": 1.6, "centre_eV": -7.03, "lower_mark_eV": -10.3, "upper_mark_eV": -2.1}, "Sn 5p": {"electrons_per_atom": 2.5, "centre_eV": -3.57, "lower_mark_eV": -8.6, "upper_mark_eV": -0.8}}, "states_at_the_fermi_level_per_eV_per_atom": 0.44, "mean_states_per_eV_per_atom_in_ranges_from_the_fermi_level": {"−1.5 to 0 eV": 0.49, "−0.3 to 0 eV": 0.41, "0 to 0.3 eV": 0.41, "0 to 1.5 eV": 0.42}, "shares_at_the_fermi_level_percent": {"Sn 5p": 57, "Ni 3d": 22, "Sn 5s": 17, "the rest": 4}, "states_at_the_fermi_level_per_eV_per_atom_of_its_element": {"Ni 3d": 0.48, "Sn 5s": 0.093, "Sn 5p": 0.32}}, "structure": {"origin_choice": 2, "cell": {"a": 6.247, "b": 11.709, "c": 6.242}, "sites": [["Ni", "4a", 0, 0.25, 0.25], ["Sn", "16i", 0.1863, 0.1251, 0.565]], "relaxed_in": "r²SCAN", "starting_structure": "a calculated one from the Open Quantum Materials Database"}, "ground_state": {"method": "r²SCAN", "program": "our DFT code", "energy_above_hull_meV_per_atom": 83, "magnetic_order": "none"}, "notes_on_the_results": {"notes": ["Within 1.5 eV of the Fermi level the density of states, per eV and atom and averaged over about 0.1 eV, is highest (0.85) at the lower end of that range. Within 1.5 eV of the Fermi level it is lowest (0.37) at +0.30 eV."]}, "run_times": {"this_property": ["Our DFT code, r²SCAN single point with density of states (10 atoms, 294 k-points, 1,584-point k-mesh for the density of states): 30 s on 16 vCPUs (AMD EPYC)."]}}